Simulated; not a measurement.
{"formula": "Cu2ZnSnSe4", "space_group": "I-42m", "property": "the optical frequencies, with the atoms that move in each", "method": {"name": "lattice dynamics at Γ, starting from the crystal as relaxed in PBE", "program": "our DFT code", "run_in": "PBE", "as_run": ["Our DFT code calculated the vibrations at Γ by perturbation theory in PBE, for the relaxed crystal."], "in_general": "The harmonic frequencies at the zone centre of the primitive cell are calculated in the ground state's own method and magnetic order, for a metal or an insulator. They leave out the longitudinal shift, anharmonicity and the rest of the zone, so they can't show that a crystal is stable. Against 15 or more crystals' measurements, r²SCAN's and HSE06's highest frequency was typically 2 or 3% off, more if soft. Our DFT code gives the force constants, or VASP the forces on displaced atoms, from which our own scripts take them. The scripts impose the crystal's symmetry and the acoustic sum rule, and find the modes."}, "notes": ["Our DFT code calculated the vibrations at Γ by perturbation theory in PBE, for the relaxed crystal."], "values": {"lowest_optical_vibration_at_Γ_in_cm⁻¹": 57, "highest_vibration_at_Γ_without_the_longitudinal_shift_in_cm⁻¹": 213}, "structure": {"cell": {"a": 5.764, "c": 11.52}, "sites": [["Cu", "4d", 0, 0.5, 0.25], ["Zn", "2a", 0, 0, 0], ["Sn", "2b", 0, 0, 0.5], ["Se", "8i", 0.2408, 0.2408, 0.1353]], "relaxed_in": "PBE", "starting_structure": "a calculated one from the Materials Project"}, "notes_on_the_results": {"notes": ["Optical vibrations at Γ in cm⁻¹, each with the element that has the largest share of its kinetic energy: 57 (×2, 36% Se), 62 (75% Cu), 75 (35% Sn), 81 (×2, 35% Se), 140 (79% Cu), 144 (×2, 60% Cu), 162 (100% Se), 165 (100% Se), 173 (×2, 49% Se), 174 (100% Se), 182 (×2, 64% Se), 191 (75% Se), 202 (×2, 60% Se), 203 (53% Se), 213 (53% Se).", "Each element's frequency in cm⁻¹, if one of its atoms moved in every primitive cell, all in step, with the other atoms held, as a root mean square over sites and directions: Cu 124, Zn 140, Sn 143 and Se 156. The root mean square of all the frequencies at Γ, with the three acoustic ones as zero, is 145 cm⁻¹."], "on_the_method": {"caveats": ["This is the stannite ordering. Neutron studies find the kesterite ordering, with Cu and Zn partly mixed."]}}, "run_times": {"this_calculation": ["Our DFT code, PBE DFPT Γ-point phonons with their ground state (8 atoms, 432 k-points): 2.3 min on 16 vCPUs (AMD EPYC)."]}}